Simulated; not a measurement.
{"formula": "ZrCl2", "space_group": "R3m", "property": "relaxed structure and ground state", "method": {"name": "PBEsol", "program": "dft", "in_general": "The crystal is relaxed with density functional theory in a plane-wave PAW code, using PBEsol, a GGA functional, with spin. DFT starts from a learned potential's guess (PET-MAD or PET-OMat) where that lies near the starting structure, and from the starting structure too where the guess goes far. A few collinear magnetic orders are tried wherever a moment survives, and the relaxation keeps the starting symmetry unless such an order lowers it. All this is at 0 K, for perfectly ordered crystals, without zero-point energy, spin–orbit coupling, a Hubbard U or long-range dispersion forces."}, "values": {"volume_Å3_per_atom": 22.46, "density_g_per_cm3": 4.0, "formation_energy_eV_per_atom": -1.819, "band_gap_eV": 0.84, "least_direct_gap_eV": 1.55, "magnetic_order": "none"}, "structure": {"cell": {"a": 3.362, "c": 20.65}, "sites": [["Zr", "3a", 0, 0, 0], ["Cl", "3a", 0, 0, 0.2514], ["Cl", "3a", 0, 0, 0.4153]], "relaxed_in": "PBEsol", "starting_structure": "a measured one from the Crystallography Open Database", "before_relaxation": {"space_group": "R3m", "cell": {"a": 3.382, "c": 19.38}, "sites": [["Zr", "3a", 0, 0, 0], ["Cl", "3a", 0, 0, 0.246], ["Cl", "3a", 0, 0, 0.421]]}}, "measured": ["Measured at an unlisted temperature: a = 3.382 Å and c = 19.380 Å (Vestnik Moskovskogo Universiteta, Khimiya 14, 67, 1973; COD 1530902). The relaxed volume is 5.3% larger. In the measured cell, the relaxed fractional coordinates put every atom within 0.11 Å of its measured place."], "notes_on_the_results": {"notes": ["Relaxed ZrCl₂: space group R3m, 3 atoms in the primitive cell, 22.46 Å³ per atom, 4.00 g/cm³", "Neighbours: Zr has 6 Cl at 2.58 Å and 6 Zr at 3.36 Å [ZrCl₆ trigonal prism]. Cl1 has 3 Zr at 2.58 Å. Cl2 has 3 Zr at 2.58 Å.", "The strongest bonds, judged by their lengths, form layers, and the shortest contact between those is Cl–Cl at 4.00 Å.", "Formation energy: −1.819 eV per atom, from hcp Zr (space group P6_3/mmc) and Cl₂ molecules.", "Magnetism: no moments. No lower state came from starting with parallel or opposed spins.", "Band gap (PBEsol): 0.84 eV, indirect, from a point near k = (0.33, 0.33, 0.38) to a point near k = (0.11, 0.11, 0). The least direct gap is 1.55 eV, at a point near k = (0.11, 0.11, 0). Here k is in the reciprocal axes of the conventional cell."]}, "run_times": {"this_calculation": ["PBEsol single point, 3 runs: from 1 s (3 atoms, 100 k-points, light settings) to 6 s (3 atoms, 196 k-points, spin-polarised) on 4 vCPUs (Intel Xeon), summing to 12 s.", "PBEsol relaxation, 2 runs (3 atoms): 9 s (722 k-points, 4 steps) and 14 s (196 k-points, 9 steps) on 4 vCPUs (Intel Xeon).", "PBEsol single point with band energies, 3 runs (3 atoms, 432 k-points): from 3 s (bands at 16 k-points) to 10 s (bands at 215 k-points) on 4 vCPUs (Intel Xeon), summing to 18 s.", "Together these used 3.5 vCPU-minutes."]}}